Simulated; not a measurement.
{"formula": "HfZr3O8", "space_group": "P1", "property": "point defect", "of": {"defect": "F on O's site", "site": ["O", "1a", 0.3392, 0.361, 0.4006]}, "method": {"name": "HSE06 supercell at one k-point, with the atoms relaxed from where r²SCAN left them after a search in PBEsol, and corrected for its size, with r²SCAN's changes of energy in a larger supercell of 192 atoms", "program": "VASP 6.6.1, with our DFT code for the band gap and the permittivities, and pydefect 0.10.1 for the correction", "known_error": "Twenty donors' levels were 0.13 eV from measured ones on average, but the eight deeper than 0.1 eV were 0.3 off and the worst 1.2; those tests had no larger supercell and no relaxation in the hybrid."}, "notes": ["Only the nearest neighbours are listed, so longer bonds may be left out. An element's sites are numbered in the order in which the structure lists them.", "The remaining notes are on the crystal's structure and ground state.", "The gap in r²SCAN is typically 20 to 30% too narrow, by our tests."], "caution": "Some of these results are doubtful; see the notes after them.", "values": {"host_band_gap_eV": 5.56, "stable_charges": [1, -1], "further_charges_may_be_stable": true, "transition_levels": [{"charges": "+1/-1", "above_valence_band_eV": 5.22, "below_conduction_band_eV": 0.34}]}, "structure": {"cell": {"a": 5.062, "b": 5.088, "c": 5.276, "alpha": 89.92, "beta": 89.98, "gamma": 89.85}, "sites": [["Hf", "1a", 0, 0, 0], ["Zr", "1a", 0.0015, 0.4996, 0.5627], ["Zr", "1a", 0.534, 0.9992, 0.501], ["Zr", "1a", 0.5339, 0.4999, 0.0624], ["O", "1a", 0.1996, 0.8585, 0.6688], ["O", "1a", 0.2, 0.3551, 0.8999], ["O", "1a", 0.3337, 0.8597, 0.1672], ["O", "1a", 0.3392, 0.361, 0.4006], ["O", "1a", 0.732, 0.7508, 0.8025], ["O", "1a", 0.7329, 0.2495, 0.7626], ["O", "1a", 0.8059, 0.7519, 0.3005], ["O", "1a", 0.807, 0.2502, 0.261]], "relaxed_in": "r²SCAN", "starting_structure": "an ordered model of a disordered alloy, made by putting other elements into a structure from the Materials Project or the Crystallography Open Database and relaxing it with the learned potential PET-OMat"}, "ground_state": {"method": "r²SCAN", "program": "our DFT code", "energy_above_hull_meV_per_atom": 18, "magnetic_order": "none"}, "notes_on_the_results": {"notes": ["Charges from +1 to −1 were calculated, in a supercell of 96 atoms whose images lie 10.6 Å apart. There, at one mean-value k-point, away from Γ, VASP relaxed 43 defect structures with PBEsol, and then, with r²SCAN, the best at each charge that the defect held. A relaxation stops, often at its first step in the second functional, once it is predicted to gain under 4 meV more in the first or 8 meV in the second, and that gain is counted. One that runs out of steps may have up to 50 meV left. The size correction (after Kumagai and Oba) uses a static permittivity of 21 to 27 by axis. Each of three sites of O had its own search through the charges. The numbers here are for the site O4, on which the defect costs least in r²SCAN, to within 0.05 eV, at a charge of 0. Of the eight sites that O has, only three were calculated.", "VASP then relaxed the perfect cell and three of the defect's structures in HSE06, on the same lattice. The perfect cell's atoms moved by up to 0.02 Å, which gained 0.04 eV, and the defect's structures were given the same moves beforehand. The valence-band top is the perfect cell's highest level, moved by r²SCAN's step from its k-point to the true top. The gap of 5.56 eV is HSE06's by our DFT code on r²SCAN's structure, plus the 0.02 eV by which relaxing widened it at the cell's k-point. These values leave out spin–orbit coupling, which hardly changes the ground state's gap.", "With r²SCAN, VASP also relaxed the states that are stable or nearly so in a larger supercell, of 192 atoms whose images lie 14.3 Å apart, and corrected them likewise. That changed their energies by +0.01 eV at +1, 0.00 eV at 0 and +0.01 eV at −1. HSE06 wasn't run in that cell, and its energies at those charges are given the same changes.", "As the Fermi level rises through the gap, the defect's charge goes from +1 to −1. (+1/−1) lies 5.22 eV above the valence-band top and 0.34 eV below the conduction-band bottom. It takes more than one electron at once, but there the charge 0 lies 0.01 eV higher, so near that a negative U isn't shown.", "Counting from the valence-band top, the study from r²SCAN's energies, in HSE06's gap of 5.54 eV on r²SCAN's structure, has (+1/0) at 4.93 eV; (0/−1) unsettled at 5.23 eV. That study's energy at a charge of 0 isn't plain r²SCAN's, whose self-interaction tends to spread a carrier. The trapped electron's energy is taken from its orbital, as calculated in the same structure without that carrier.", "At a charge of +1, it has 3 Zr at 2.16 to 2.31 Å and 1 O at 2.50 Å, where O had 3 Zr at 2.04 to 2.16 Å and 1 O at 2.54 Å. At a charge of −1, it has 3 Zr at 2.16 to 2.39 Å and 3 O at 2.50 to 2.56 Å, where O had 3 Zr at 2.04 to 2.16 Å and 1 O at 2.73 Å, and lies 0.5 Å off the site.", "The defect's own relaxation in HSE06 gained 0.01 eV at +1, 0.02 eV at 0 and 0.02 eV at −1. With self-interaction taken out, the study in r²SCAN traps an electron 0.61 eV from the conduction-band bottom, at a charge of 0. Methods can differ by half an eV or more on such a carrier, even on one structure.", "The following capture's numbers are only for information, and aren't settled, since one of its two states isn't counted as stable. At a charge of −1 the defect can capture a hole from the valence-band top, which frees 5.21 eV. The atoms then move, by 4.7 amu^½ Å in mass-weighted distance, and give 1.00 eV to phonons, so the emission peaks at 4.21 eV. Of that relaxation, 0.29 eV is the correction for the cell's size, mostly for the ions' polarisation beyond it. The motion and its forces are only those within the cell. By the forces that set off that motion, the phonons' mean energy is 56 meV, and so the Huang–Rhys factor is 18. That makes the band 0.56 eV wide at half its height in the cold, and 0.63 eV at 300 K. The two states' parabolas cross 4.4 eV up, which is the classical barrier to capture without light. Any error in HSE06's gap passes into these energies. This capture is at the level (0/−1), 5.21 eV above the valence-band top and 0.35 eV below the conduction-band bottom. That isn't among the levels above, since the state at a charge of 0 misses being stable by 0.01 eV where it comes nearest. In that state, with one unpaired electron and 64% of the atoms' spin on one Zr, it has 3 Zr at 2.21 to 2.29 Å and 2 O at 2.49 to 2.67 Å, where O had 3 Zr at 2.04 to 2.16 Å and 2 O at 2.54 to 2.72 Å.", "The levels on the other sites are only for information, and are from r²SCAN's energies in the first supercell, counted from HSE06's valence-band top. On O7 it costs 0.37 eV more in mid-gap, and has (+1/0) at 4.97 eV; (0/−1) unsettled at 5.02 eV. On O6 it costs 0.39 eV more in mid-gap, and has (+1/−1) at 4.95 eV.", "HSE06 often makes so wide a gap too narrow, by a few tenths of an eV or, in the widest, by over 2 eV, so levels may lie further from one edge or both than is given, and one just inside the true gap may be missed."]}, "run_times": {"this_property": ["Our DFT code, r²SCAN single point (12 atoms, 72 k-points): 7 s on 4 vCPUs (AMD EPYC 9R45).", "Our DFT code, HSE06 single point with band energies (12 atoms, 36 k-points, bands at 8 k-points): 76 s on 16 vCPUs (AMD EPYC).", "Our DFT code, r²SCAN single point with band energies (12 atoms, 128 k-points, bands at 4 k-points): 14 s on 4 vCPUs (Intel Xeon 6975P-C).", "Our DFT code, r²SCAN DFPT Γ-point phonons, permittivity and Born charges with their ground state (12 atoms, 72 k-points, further k-points of its own for the field's response): 3.4 min on 4 vCPUs (Intel Xeon Platinum 8259CL).", "pydefect, finite-size charge corrections, 62 runs: 1 to 6 s each on 4 vCPUs, summing to 2.5 min.", "Its runs, timed or not, include those on the perfect crystal, and the semilocal search for the defect's structures."]}}